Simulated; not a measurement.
{"formula": "Ti3Nb3Sn2", "space_group": "Pmm2", "property": "Bader charges", "method": {"name": "r²SCAN, with Bader's analysis of the density", "program": "our DFT code", "known_error": "In our tests on over 100 crystals, our DFT code's and VASP's mean charges of an element differed by 0.01 e in the median, and by about 0.3 e at most, in perchlorates, where our DFT code's match a calculation with all the electrons."}, "notes": ["Sites are numbered by element in the order of the structure's list, and are given only where an element's atoms differ by 0.05 e or more.", "A Bader charge is not an oxidation state: in a salt it's usually smaller, and in an alloy it also counts how the atoms share the space.", "Our own script averages the atoms' charges, and gives any maximum of the density on a bond between two like atoms of a non-metal or metalloid to those atoms.", "Electrons between the atoms, as in an electride, count as an atom's unless the density has a maximum there.", "The values leave out spin–orbit coupling.", "The remaining notes are on the crystal's structure and ground state.", "r²SCAN can give a metal moments that are too large, or that the real one lacks, and can choose the wrong order."], "values": {"mean_charges_e": {"Ti": 0.86, "Nb": 0.04, "Sn": -1.36}, "charges_of_unlike_sites_e": {"Ti1": 0.97, "Ti2": 0.81, "Nb1": -0.11, "Nb2": 0.12}, "mean_basin_volumes_Å3": {"Ti": 13.1, "Nb": 19.2, "Sn": 25.3}}, "structure": {"cell": {"a": 5.25, "b": 5.306, "c": 5.288}, "sites": [["Ti", "1a", 0, 0, 0], ["Ti", "2h", 0.5, 0.25, 0.2566], ["Nb", "1a", 0, 0, 0.5005], ["Nb", "2f", 0.2471, 0.5, 0.7405], ["Sn", "1b", 0, 0.5, 0.2425], ["Sn", "1c", 0.5, 0, 0.7539]], "relaxed_in": "r²SCAN", "starting_structure": "a calculated one from the Open Quantum Materials Database"}, "ground_state": {"method": "r²SCAN", "program": "our DFT code", "energy_above_hull_meV_per_atom": 56, "magnetic_order": "ferromagnetic"}, "notes_on_the_results": {"notes": ["The remaining notes are on the crystal's structure and ground state.", "Another structure of this formula, one from the Materials Project in space group R32, lies 12 meV per atom below the crystal."]}, "run_times": {"this_property": ["Our DFT code, r²SCAN single point with Bader charges (8 atoms, 768 k-points, spin-polarised): 2.5 min on 16 vCPUs (Intel Xeon)."]}}